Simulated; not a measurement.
{"formula": "TaFeRhGa", "space_group": "F-43m", "property": "magnetic moments under pressure", "method": {"name": "r²SCAN, from cells of slightly less and more volume with the shape and atoms relaxed, at 0 K", "program": "dft", "known_error": "In our tests of r²SCAN on three strongly magnetic metals, the net moment's fall with pressure was within 12% of the measured one in two of them, but three times too small in YFe₂, and in 29 crystals whose d ln m/d ln V was 1 or more, another meta-GGA found no magnetic order in half, and typically differed by a factor of two in the rest."}, "notes": ["The values leave out spin–orbit coupling.", "The remaining notes are on the crystal's structure and ground state.", "r²SCAN puts the magnetic metals Cr, Fe and Co too low in energy beside many of their compounds, so one that has been made can seem unstable, most of all where that element is among its competing phases.", "r²SCAN can give a metal moments that are too large, or that the real one lacks, and can choose the wrong order."], "caution": "The crystal's structure or ground state is in some doubt; see the notes after the results.", "structure": {"cell": {"a": 6.087}, "sites": [["Ta", "4a", 0, 0, 0], ["Fe", "4c", 0.25, 0.25, 0.25], ["Rh", "4d", 0.75, 0.75, 0.75], ["Ga", "4b", 0.5, 0.5, 0.5]], "relaxed_in": "r²SCAN", "starting_structure": "a calculated one from the Open Quantum Materials Database"}, "values": {"log_moment_slope_with_log_volume": 1.97, "hydrostatic_bulk_modulus_GPa": 208}, "ground_state": {"method": "r²SCAN", "program": "dft", "energy_above_hull_meV_per_atom": 37, "magnetic_order": "antiferromagnetic"}, "notes_on_the_results": {"notes": ["With 2% less and more volume (steps of 0.02 in ln V), and the shape and atoms relaxed, in the same magnetic order, the pressure changes by +4.37 and −3.96 GPa, which is a bulk modulus of 208 GPa.", "The integral of the spin density's size, which is 0.64 μB per atom, changes by −3.87% when squeezed and by +4.01% when stretched, so d ln m/d ln V is 1.97.", "The remaining notes are on the crystal's structure and ground state.", "In its magnetic order, a distortion strains the crystal by up to 0.4%, which is averaged out in the structure that is given."]}, "run_times": {"this_property": ["r²SCAN relaxation in a fixed cell, 7 runs (8 atoms, 768 k-points, spin-polarised, 1 step): 19 to 44 s each on 16 vCPUs (Intel Xeon), summing to 3.1 min."]}}